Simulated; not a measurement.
{"formula": "Ce2Ti2O5S2", "space_group": "I4/mmm", "property": "band gap", "method": {"name": "HSE06, without phonons or spin–orbit coupling", "program": "dft", "known_error": "We have no test on such magnets, and in our tests on 44 magnetic insulators of 3d metals HSE06 missed the measured gap by 0.7 eV on average."}, "notes": ["The remaining notes are on the crystal's structure and ground state.", "r²SCAN leaves the 4f electron of trivalent Ce at the Fermi level, which can make an insulator a metal. A partly filled 4f shell has several states in r²SCAN, and a calculation can end in one that is up to 0.1 eV per atom above the lowest.", "Without a U, r²SCAN can turn an insulating oxide or halide with moments into a metal.", "r²SCAN can give a metal moments that are too large, or that the real one lacks, and can choose the wrong order."], "structure": {"cell": {"a": 3.861, "c": 23.313}, "sites": [["Ce", "4e", 0, 0, 0.3355], ["Ti", "4e", 0, 0, 0.077], ["O", "2a", 0, 0, 0], ["O", "8g", 0, 0.5, 0.0966], ["S", "4e", 0, 0, 0.2034]], "relaxed_in": "r²SCAN", "starting_structure": "a calculated one, made by putting other elements into a structure from the Materials Project or the Crystallography Open Database and relaxing it with the learned potential PET-OMat"}, "values": {"band_gap_eV": 0.81, "gap_type": "direct", "valence_top_at": "Γ", "conduction_bottom_at": "Γ", "least_direct_gap_eV": 0.81, "sizes_of_the_largest_moments_within_atomic_spheres_μB": {"Ce": 0.95}}, "ground_state": {"method": "r²SCAN", "program": "dft", "energy_above_hull_meV_per_atom": 0, "band_gap_eV": 0.0, "magnetic_order": "ferromagnetic"}, "notes_on_the_results": {"notes": ["Both edges belong to the majority spin.", "The structure was relaxed as a metal's, since r²SCAN leaves it no gap."]}, "run_times": {"this_property": ["HSE06 single point with band energies, 3 runs (11 atoms, 135 k-points, spin-polarised): from 2.9 h to 3.9 h (both of those: bands at 8 k-points) on 16 vCPUs, summing to 11 h.", "PBEsol+U single point, 2 runs (11 atoms, 15 k-points, spin-polarised): 13 to 17 s each on 4 vCPUs (Intel Xeon).", "PBEsol+U search for the lowest filling of the orbitals (11 atoms, 15 k-points, spin-polarised, light settings): 23 s on 4 vCPUs (Intel Xeon).", "Together these used 172 vCPU-hours."]}}